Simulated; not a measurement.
{"property": "formation energy and charge levels of a defect in a 2D semiconductor or insulator", "host": "monolayer TiS₃ (ZrSe₃ type)", "formula": "TiS3", "defect": "Ta on a site of Ti", "symbol": "Ta_Ti", "series": ["Atoms on a site of Ti, in monolayer TiS₃, with what is put in changing", "Monolayers with Ta on the site of a cation, with the host changing"], "method": "Plane-wave PAW DFT in our DFT code, on a free-standing monolayer that repeats only in its plane, with no symmetry and no vibrations. r²SCAN+rVV10 made 68 rough relaxations in a cell of 64 sites at one k-point, from different sites, remade bonds, random moves and net spins, and from the lowest neutral shapes among 120 relaxations in a learned potential. The search had no starts from the learned potential PET-MAD. In 3,051 other cases its starts gave a neutral form over 0.1 eV (4% of a typical gap) below the other first starts' in 1.0%, and such a form of another defect in 2.4%. That test covered only neutral states. r²SCAN+rVV10 relaxed the lowest few at each charge in the main cell of 192 sites at Γ, and HSE06, which has no dispersion here, relaxed the lowest few of those, and each charge's shape at the next. r²SCAN+rVV10 also tried HSE06's lowest. rev-vdW-DF2 relaxed only r²SCAN+rVV10's lowest, or failing that HSE06's. Each of these three functionals has its own lattice, which is held. Forces were brought under 0.025 eV/Å. The charges from −2 to +2 were tried. The screened hybrid is a single point on HSE06's structure. It is r²SCAN with a share of exact exchange that follows the sheet's calculated screening, from 8% at short range to 100% at long range. Spin–orbit coupling is only in the values that name it, which are single points with any moment along the normal. Each listed charge's lowest state in the main cell was tested by our DFT code's search for lower electronic states. A charged cell is corrected to a lone defect by our own form of the dielectric-slab correction (after Komsa and others, Phys. Rev. X 4, 031044), with r²SCAN+rVV10's static polarisabilities and the far atoms' potentials.", "lab_check_and_known_error": "This kind missed its lab check for levels, sites and ionisation energies, and passed it for the type of doping. The levels were measured by tunnelling in Mo and W dichalcogenides on substrates, while these sheets are free, and are themselves uncertain by 0.1 to 0.35 eV. With spin–orbit shifts added, HSE06's one-electron levels missed 21 measured depths by 0.30 eV on average (14% of the gap, against a mark of 10%), mostly by being shallower, and ordered 87% of clearly different pairs rightly. Its charge transition levels missed 12 by 0.29 eV (15%), the screened hybrid's by 0.27 (14%), and both ordered only 55% rightly. HSE06 had the measured type of doping in 24 of 26 cases, and the site, shape or spin in 10 of 14, some of them measured on thicker crystals, and two hosts' ionisation energies missed by 3% on average. Before doubtful measurements were set aside those were 25 of 29, 10 of 15 and, for three hosts, 6%. No formation energy was checked against a measurement. In r²SCAN+rVV10, and mostly in Mo and W dichalcogenides, a cell about twice as large moved formation energies and levels by 0.02 eV on average (under 1% of the mean energy or gap), though a shallow carrier's can move by 0.2. In that functional VASP repeated 49 formation energies to 0.02 eV on average (0.7% of their mean size), and 99 levels to under 0.01 eV (0.3% of the gap). In 59 cases from across this kind, a search with three times the starts found an HSE06 state that was over 0.1 eV lower (4% of a typical gap) at 10 of 195 charges, by up to 0.85 eV, though at none in a Mo or W dichalcogenide.", "definitions": "A defect counts as named while its guests stay near their sites and no other atom leaves its own by most of a bond. Other defects of the same atoms, such as swaps, weren't searched in full. Charge transition levels are thermodynamic, between the lowest shapes and spins found at each charge, and include the weakly screened energy of charging a sheet in vacuum. Of the band gaps, only the screened hybrid's and G₀W₀'s have that energy too, so a level just beyond another method's edge (a negative depth) can be inside a free sheet's gap. The screened hybrid's depths can be a few tenths of an eV too large, as its gap is mostly wider than G₀W₀'s and lacks spin–orbit coupling. A substrate or a dielectric would narrow the gap, and make donors and acceptors shallower. A carrier spreads over the cell if its mean weight on the outer half of the atoms is over 60% of that on all. A charge that is only such a carrier isn't counted, and a method that doesn't hold a charge has no value for its levels. A defect that is positive at mid-gap acts as a donor, and one that is negative as an acceptor, while a neutral one may still be a deep trap. There two charges are given where a level lies within 0.1 eV, and a neutral defect's spread carrier counts as given up. The screening length is 2π times the in-plane polarisability. One-electron levels are Kohn–Sham eigenvalues above that method's valence band, aligned by the far atoms with no charge correction. They're among the ten bands on either side of the last filled one, less those that spread over the cell. Without spin or spin–orbit coupling each holds two electrons. HSE06's solid reservoirs have r²SCAN+rVV10's cells, which are scaled to its own minimum unless they hold layers, chains or molecules. In a limit that is rich in one of the host's elements, the monolayer sets the other's, and no further compound is considered. A method in which the monolayer is unstable against its elements has no such limits. Heights count from the bent sheet, and nearest atoms are in Å from the defect's middle, with z along the normal. Moments are Hirshfeld's. A small v is a vacancy.", "notes": ["At the charge +2, r²SCAN+rVV10 didn't hold a further hole at the defect.", "At the charge -1, r²SCAN+rVV10 didn't hold a further electron at the defect.", "At the charge -2, r²SCAN+rVV10 didn't hold a further electron at the defect."], "host_values": {"lattice_constants_Å": {"HSE06": [3.395, 5.007], "r²SCAN+rVV10": [3.401, 5.007], "rev-vdW-DF2": [3.396, 4.993]}, "bonds_in_HSE06_Å": {"S–S": [2.03], "Ti–S": [2.44, 2.47, 2.66]}, "band_gap_eV": {"HSE06": 1.09, "screened hybrid": 1.51, "r²SCAN+rVV10": 0.52, "rev-vdW-DF2": 0.3, "r²SCAN+rVV10 with spin–orbit coupling": 0.52, "G₀W₀ from r²SCAN, on HSE06's structure": 1.37}, "valence_band_from_the_vacuum_eV": {"HSE06": -5.76, "screened hybrid": -6.03, "r²SCAN+rVV10": -5.59, "rev-vdW-DF2": -5.58, "r²SCAN+rVV10 with spin–orbit coupling": -5.59}, "static_screening_length_in_r²SCAN+rVV10_Å": 69.6, "formation_energy_eV_per_formula_unit": {"HSE06": -4.48, "r²SCAN+rVV10": -4.47, "rev-vdW-DF2": -4.16}}, "formation_energy_when_neutral_eV": {"caution": "Some of these results are doubtful; see the notes after them.", "from bcc Ta and hcp Ti": {"HSE06": 0.87, "r²SCAN+rVV10": 0.78, "rev-vdW-DF2": 0.63}, "on the two limits": "They are lower bounds, since a guest's own compounds with the host's elements may form first, which can raise them by several eV.", "Ti-rich, with Ta from bcc Ta": {"HSE06": 0.87, "r²SCAN+rVV10": 0.78, "rev-vdW-DF2": 0.63}, "S-rich, with Ta from bcc Ta": {"HSE06": -3.62, "r²SCAN+rVV10": -3.69, "rev-vdW-DF2": -3.53}, "notes_on_the_results": {"caution": ["The defect overlaps its images, so this value depends on the cell's size. In r²SCAN+rVV10 it moves by +0.18 eV from Γ to the zone's boundary. In rev-vdW-DF2 a carrier spreads over the cell, unlike in HSE06."]}}, "charge_with_the_Fermi_level_at_mid_gap": {"HSE06": "+1 or 0", "screened hybrid": "+1 or 0", "r²SCAN+rVV10": "+1 or 0", "rev-vdW-DF2": "+1"}, "charges_stable_within_the_gap": {"HSE06": [1, 0], "screened hybrid": [1, 0]}, "charge_transition_levels": [{"transition": "(+1/0)", "caution": "Some of these results are doubtful; see the notes after them.", "from_the_vacuum_eV": {"HSE06": -5.16, "screened hybrid": -5.26, "r²SCAN+rVV10": -5.41, "rev-vdW-DF2": -5.61, "r²SCAN+rVV10 with spin–orbit coupling": -5.41}, "above_the_valence_band_eV": {"HSE06": 0.6, "screened hybrid": 0.77, "r²SCAN+rVV10": 0.18, "rev-vdW-DF2": -0.03, "r²SCAN+rVV10 with spin–orbit coupling": 0.17}, "below_the_conduction_band_eV": {"HSE06": 0.49, "screened hybrid": 0.74, "r²SCAN+rVV10": 0.34, "rev-vdW-DF2": 0.33, "r²SCAN+rVV10 with spin–orbit coupling": 0.35}, "notes_on_the_results": {"caution": ["The defect overlaps its images, so this value depends on the cell's size. In r²SCAN+rVV10 it moves by +0.18 eV from Γ to the zone's boundary. In rev-vdW-DF2 a carrier spreads over the cell, unlike in HSE06."]}}], "agreement_of_the_methods": "HSE06, r²SCAN+rVV10 and rev-vdW-DF2 agree on the sign of the formation energy from the elements, and span 0.24 eV, or 28% of the largest. HSE06, screened hybrid, r²SCAN+rVV10 and rev-vdW-DF2 agree on its charge at mid-gap, though a level lies close to there. From the vacuum, the 4 functionals' (+1/0) levels span 0.45 eV, or 41% of HSE06's gap.", "states": [{"charge": 1, "method": "HSE06", "net_spin_μB": 0, "structure": "One Ta lies on a site of Ti, with 8 S at 2.45 (×2), 2.51 (×4) and 2.62 (×2) Å and 2 Ti at 3.44 Å.", "Bader_charges_e": ["Ta +2.18"], "one_electron_levels_in_the_gap_eV": {"HSE06": ["0.96: empty, 59% on Ti, 32% on S, 9% on Ta"], "r²SCAN+rVV10 with spin–orbit coupling": ["0.41 (×2): empty"]}, "charge_correction_eV": 0.71, "nearest_atoms": ["Ta 0.00 0.00 1.29", "S 1.71 0.00 -0.46", "S -1.72 0.00 -0.46", "S 1.71 1.02 2.81", "S 1.71 -1.02 2.81", "S -1.71 -1.02 2.82", "S -1.71 1.02 2.82", "S 0.00 2.48 0.43", "S 0.00 -2.48 0.43", "Ti -3.44 0.00 1.32", "Ti 3.44 0.00 1.32"]}, {"charge": 0, "method": "HSE06", "net_spin_μB": 1, "structure": "One Ta lies on a site of Ti, with 8 S at 2.47 (×2), 2.52 (×4) and 2.63 (×2) Å and 2 Ti at 3.38 Å.", "largest_moments_μB": ["Ta 0.27", "Ti 0.18", "Ti 0.17"], "Bader_charges_e": ["Ta +2.09"], "one_electron_levels_in_the_gap_eV": {"HSE06": ["0.67: up, filled, 46% on Ti, 34% on S, 20% on Ta"], "r²SCAN+rVV10 with spin–orbit coupling": ["0.42: filled"]}, "nearest_atoms": ["Ta 0.00 0.00 1.30", "S 1.72 0.00 -0.47", "S -1.73 0.00 -0.47", "S -1.70 -1.01 2.86", "S -1.71 1.01 2.85", "S 1.70 1.01 2.86", "S 1.70 -1.01 2.86", "S 0.00 2.48 0.43", "S 0.00 -2.48 0.43", "Ti 3.38 0.00 1.33", "Ti -3.38 0.00 1.33"]}], "lowest_neutral_shapes_of_the_search": [{"method": "r²SCAN+rVV10, roughly, in the small cell", "above_the_lowest_eV": 0.0, "net_spin_μB": 1, "structure": "One Ta lies 0.06 Å sideways from a site of Ti, with 8 S at 2.45, 2.51 (×3), 2.54 (×2) and 2.63 (×2) Å and 2 Ti at 3.31 and 3.46 Å."}, {"method": "r²SCAN+rVV10, roughly, in the small cell", "above_the_lowest_eV": 1.64, "net_spin_μB": 1, "structure": "One S lies 0.68 Å beyond the sheet's outer plane of atoms, in line with a site of S on the sheet's far side along the normal, with 1 S at 2.05 Å and 1 Ti at 2.40 Å. One Ta lies 0.08 Å inwards and 0.11 Å sideways from a site of Ti, with 7 S at 2.31, 2.44, 2.47, 2.49, 2.51 and 2.60 (×2) Å and 3 Ti at 3.33, 3.52 and 3.94 Å. A site of S is empty, and around it S–Ti is 2.45 Å, against 2.49 Å in the perfect sheet. Those two sites are 2.49 Å apart."}], "run_times": ["r²SCAN+rVV10 single point in our DFT code (64 atoms): 19 s on 4 vCPUs (AMD EPYC).", "r²SCAN+rVV10 rough relaxations of the search, up to eight in turn, in our DFT code, 14 runs (64 atoms): 73 to 2,221 s each on 4 vCPUs (AMD EPYC 9755).", "relaxations with a learned potential, and not DFT (64 atoms): 5 s on one shared H100.", "r²SCAN+rVV10 single point in our DFT code, 4 runs (192 atoms): 58 to 191 s each on 16 vCPUs (AMD EPYC, AMD EPYC 9755, Intel Xeon 6975P-C).", "r²SCAN+rVV10 relaxation in our DFT code, 7 runs (192 atoms): 157 to 491 s each on 16 vCPUs (AMD EPYC 9755).", "HSE06 single point in our DFT code (192 atoms): 14 s on one H200.", "HSE06 relaxation in our DFT code, 2 runs (192 atoms): 15 to 27 s each on one H100.", "HSE06 search for a lower electronic state in our DFT code, 2 runs (192 atoms): 54 to 73 s each on one H100.", "r²SCAN+rVV10 search for a lower electronic state in our DFT code, 2 runs (192 atoms): 609 to 1,007 s each on 16 vCPUs (AMD EPYC 9755, Intel Xeon 6975P-C).", "screened hybrid single point in our DFT code (192 atoms): 42 s on one H200.", "screened hybrid single point with a search for a lower electronic state in our DFT code, 2 runs (192 atoms): 61 to 131 s each on one H100.", "rev-vdW-DF2 single point in our DFT code (192 atoms): 39 s on 16 vCPUs (AMD EPYC).", "rev-vdW-DF2 relaxation with a search for a lower electronic state in our DFT code, 2 runs (192 atoms): 152 to 419 s each on 16 vCPUs (AMD EPYC 9755).", "r²SCAN+rVV10 spin–orbit single point in our DFT code (192 atoms): 20 s on one H200.", "r²SCAN+rVV10 spin–orbit single point with a search for a lower electronic state in our DFT code, 2 runs (192 atoms): 27 to 50 s each on one H100."]}